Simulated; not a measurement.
{"formula": "Cs3Pb2Br3Cl4", "space_group": "Immm", "property": "effective masses", "method": {"name": "r²SCAN+rVV10 without spin–orbit coupling or phonons, as the bare bands' conductivity masses, averaged over each edge's carriers at 300 K", "program": "The DFT code and BoltzTraP2 26.3.1", "known_error": "Without spin–orbit coupling, masses in compounds of Tl, Pb, Bi, Po or At can be far off, and in our tests on two lead chalcogenides were about four times the measured ones or more."}, "notes": ["A carrier's mass is the harmonic mean over directions.", "The distance to the next band is the least at one k-point, among the states within 0.1 eV of the edge.", "Spin–orbit coupling on its heavy atoms can change the masses markedly.", "Values are capped at 50 mₑ. A heavier mass is only rough, and the interpolation's noise can make it far too light.", "Coordinates of k are in the reciprocal axes of the conventional cell.", "The remaining notes are on the crystal's structure and ground state.", "Without spin–orbit coupling, the gap in r²SCAN+rVV10 of a halide of Tl or Pb is typically about 10% too narrow.", "With spin–orbit coupling a gap in r²SCAN+rVV10 is usually too narrow, so it needn't be nearer the real one than the gap without."], "values": {"electron_mass_mₑ": 0.28, "electron_masses_by_direction_mₑ": {"along b": 0.11, "along a": 0.94, "along c": "over 50"}, "electron_density_of_states_mass_mₑ": 0.92, "effective_density_of_conduction_states_at_300_K_per_cm3": 2.2e+19, "conduction_bottom_at": "zone-boundary point k = (0.5, 0.5, 0)", "distance_to_the_next_conduction_band_eV": 0.16, "hole_mass_mₑ": 0.35, "hole_masses_by_direction_mₑ": {"along b": 0.21, "along a": 0.26, "along c": "over 50"}, "hole_density_of_states_mass_mₑ": 0.76, "effective_density_of_valence_states_at_300_K_per_cm3": 1.7e+19, "valence_top_at": "zone-boundary point k = (0.5, 0.5, 0)", "distance_to_the_next_valence_band_eV": 0.31}, "structure": {"cell": {"a": 5.622, "b": 5.856, "c": 28.817}, "sites": [["Cs", "2a", 0, 0, 0], ["Cs", "4i", 0, 0, 0.1819], ["Pb", "4i", 0, 0, 0.3952], ["Br", "2c", 0.5, 0.5, 0], ["Br", "4j", 0.5, 0, 0.0958], ["Cl", "4i", 0, 0, 0.2985], ["Cl", "4j", 0.5, 0, 0.3968]], "relaxed_in": "r²SCAN+rVV10", "starting_structure": "a calculated one from the Alexandria database"}, "ground_state": {"method": "r²SCAN+rVV10", "program": "dft", "energy_above_hull_meV_per_atom": 38, "magnetic_order": "none"}, "notes_on_the_results": {"notes": ["Electrons, whose edge lies at the zone-boundary point k = (0.5, 0.5, 0): 0.11 mₑ along b, 0.94 along a and 920 along c, with a harmonic mean of 0.28. Their density-of-states mass, with all bands and valleys, is 0.92 mₑ. At the edge's own wavevector, the next band lies 0.22 eV higher. Among the states within 0.1 eV of the edge, that vertical distance falls to about 0.16 eV.", "Holes, whose edge lies at the zone-boundary point k = (0.5, 0.5, 0): 0.21 mₑ along b, 0.26 along a and 20000 along c, with a harmonic mean of 0.35. Their density-of-states mass, with all bands and valleys, is 0.76 mₑ. At the edge's own wavevector, the next band lies 0.32 eV lower. Among the states within 0.1 eV of the edge, that vertical distance falls to about 0.31 eV."]}, "run_times": {"this_property": ["r²SCAN+rVV10 single point with band energies, 6 runs (12 atoms, 25 k-points): from 8 s (bands at 68 k-points) to 29 s (bands at 320 k-points) on 16 vCPUs (Intel Xeon), summing to 1.8 min.", "r²SCAN+rVV10 single point with band energies (12 atoms, 25 k-points, bands at 1 k-point): 11 s on 4 vCPUs (Intel Xeon).", "BoltzTraP2, band interpolation and Boltzmann transport (12 atoms, 6 bands, 496 irreducible k-points): 6 s on 4 vCPUs (AMD EPYC).", "Together these used 30 vCPU-minutes."]}}